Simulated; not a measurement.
{"material": "amorphous SiO₂/largely crystalline HfO₂ with an oxide layer of 75% Pb and 25% V", "family": "dipole layers between amorphous silica and largely crystalline hafnia", "design": {"dopant": "Pb", "codopant": "V", "share": 25}, "added_cations_1e14_per_cm2": {"Pb": 5.44, "V": 1.81}, "method": "Learned potentials made this structure. NEP89 quenched the two films, and PET-MAD relaxed them, and then, with every mass set to 25 u, melted the middle of the stack at 5000 K, held it at 3200 K for 4.5 ps, cooled it to 1400 K in 9 ps and then to 100 K, and relaxed it. r²SCAN at 500 eV (PAW, Γ point, dipole correction) then relaxed it for up to 12 steps, towards 0.12 eV/Å. Atoms tagged 0 stayed where the potentials put them, and those tagged 2 moved as one body. The undoped stacks' and crystalline oxides' values were calculated beforehand in the DFT code, with the same PAW files. A threshold shift is the vacuum step of a blank, which is the same stack with a layer of HfO₂, less this stack's.", "check_against_measurements": "This method missed its check: for six elements, differences between mean shifts were 0.32 V off, where 0.25 was allowed and predicting no change gives 0.44. That supports a large change's direction, and not its size. The other quantities are unchecked. No measured shift was compared for Pb. No measured shift was compared for V.", "limits": "There is no silicon channel, gate metal or fixed charge, and the layer was put at the interface by hand. The potentials have no explicit long-range electrostatics. PET-MAD's energies favour large dipoles more than r²SCAN's do, so it probably exaggerates differences between layers. The slab's free faces can set its gap. The melt's height is fixed by an assumed volume for each oxide, which the added thickness mostly repeats.", "note": "This is one small glass. Its step scatters from glass to glass by 0.6 to 1.2 V, depending on the layer, so only the mean of many is a prediction. A state's shares are as the DFT code divides it among the atoms, and another division would give other shares.", "zero_of_the_shifts": "The blank only adds HfO₂ to HfO₂, which should shift nothing, yet its vacuum step lies 0.26 ± 0.05 V from that of the stack with no layer, for an unknown cause. So the zero of these shifts is unsure by about that much, and those from the blank were mostly more negative than the measured ones.", "threshold_shift_of_all_cells_V": {"mean": -0.784, "standard_error": 0.07, "cells": 127, "mean_from_the_stack_with_no_layer": -0.523}, "r2SCAN": {"vacuum_step_hafnia_less_silica_eV": -1.423, "slab_gap_eV": 3.014, "highest_filled_state_shares": {"O": 0.86, "Si": 0.01, "Hf": 0.04, "V": 0.01, "Pb": 0.09}, "lowest_empty_state_shares": {"O": 0.29, "Si": 0.0, "Hf": 0.05, "V": 0.65, "Pb": 0.01}, "threshold_shift_V": 0.627, "largest_force_left_eV_per_angstrom": 0.078, "dopants": {"Pb": {"effective_coordination_number": 3.64, "oxygen_bond_angstrom": 2.361, "share_of_its_oxygens_on_Si": 0.21, "share_of_its_oxygens_on_Hf": 0.68}, "V": {"effective_coordination_number": 3.9, "oxygen_bond_angstrom": 1.705, "share_of_its_oxygens_on_Si": 0.0, "share_of_its_oxygens_on_Hf": 0.75}}, "Si_O_Si_bridges": 46, "oxygens_on_one_Si": 4, "O_O_bonds": 0}, "structure_from_the_learned_potentials": {"cell_angstrom": [10.5, 10.5, 30.0], "elements": "O Si O O Si O O O Si O O O Si Si O O Si O O Si Si Si O O O O O O O Si Si O O Si O Si Si O Si O O O O O O O Si O O Si O Si O Si O Si O O O Si O O O Si O O Si Si O O O O O O Hf O O Hf O Hf O Hf O O Hf O O O O O O Hf O O Hf Hf O O Hf O Hf O O O O O O Hf Hf Hf O Hf O Hf Hf O Hf O O O O Hf O O O Hf Hf O O Hf O O O Hf O O Hf O O O Hf O O O O O V O O O Pb O Pb V Pb O Pb Pb O Pb O O O", "tags": "1110100111100111100000000110110111001101000010001111101001101001000010112221222212112121221121211111221121111122211211221122122112221211122212211111111111111111111", "positions_angstrom": [[0.39, 8.748, 12.744], [9.719, 9.637, 12.158], [5.984, 6.184, 9.271], [5.727, 4.44, 7.482], [3.043, 8.06, 11.268], [9.86, 3.636, 6.082], [4.069, 10.345, 7.82], [7.635, 7.819, 10.603], [0.624, 1.704, 12.013], [6.783, 3.799, 9.796], [3.387, 7.3, 12.666], [3.89, 1.062, 5.478], [5.192, 7.603, 6.266], [6.036, 0.949, 11.092], [0.794, 4.993, 10.279], [3.232, 5.71, 9.255], [1.655, 6.121, 9.469], [2.062, 2.992, 5.831], [9.553, 6.292, 6.24], [6.739, 4.906, 8.639], [4.602, 10.347, 6.275], [10.162, 10.208, 6.708], [0.714, 2.523, 8.018], [4.682, 3.587, 5.394], [3.867, 2.398, 7.736], [8.303, 9.029, 12.852], [2.138, 1.362, 12.48], [0.279, 1.008, 5.91], [8.881, 2.236, 9.323], [8.529, 8.671, 9.537], [3.622, 2.554, 6.117], [1.764, 7.457, 10.439], [4.706, 1.242, 11.996], [7.013, 8.526, 11.922], [6.201, 0.14, 6.443], [4.479, 6.776, 9.11], [4.734, 6.958, 13.559], [0.596, 1.483, 10.422], [4.22, 1.172, 8.762], [3.128, 1.149, 9.95], [7.399, 4.626, 5.506], [4.439, 8.884, 5.568], [8.222, 4.952, 7.953], [5.248, 6.187, 5.471], [5.658, 1.173, 9.519], [1.017, 6.368, 7.947], [5.783, 4.693, 5.889], [9.318, 7.638, 8.575], [10.453, 5.764, 12.701], [10.413, 4.615, 11.629], [2.999, 9.626, 11.594], [3.247, 0.703, 11.509], [9.966, 0.716, 12.598], [8.778, 4.847, 6.406], [6.341, 9.908, 11.435], [7.301, 9.563, 6.945], [8.658, 9.953, 6.167], [0.502, 3.265, 12.376], [4.789, 7.664, 15.021], [10.303, 7.266, 7.331], [7.302, 1.905, 11.441], [10.142, 0.188, 8.262], [4.367, 7.405, 7.636], [8.013, 3.007, 10.452], [7.586, 9.566, 8.548], [0.325, 8.695, 6.677], [10.347, 1.604, 9.029], [0.586, 2.57, 6.402], [8.923, 4.107, 11.197], [6.732, 8.081, 6.543], [9.451, 9.579, 10.543], [4.323, 7.88, 10.269], [8.758, 9.432, 22.592], [5.259, 6.709, 22.791], [1.76, 8.184, 24.177], [6.989, 8.153, 19.821], [3.501, 1.788, 24.601], [0.006, 0.347, 23.071], [5.252, 4.18, 22.594], [0.006, 5.596, 23.078], [6.799, 5.657, 20.984], [5.261, 8.183, 24.181], [3.702, 5.34, 20.986], [8.462, 6.021, 18.776], [7.007, 0.345, 23.078], [3.14, 0.141, 20.941], [7.005, 1.785, 24.606], [7.648, 0.255, 20.758], [0.009, 9.479, 24.544], [1.757, 6.709, 22.789], [0.528, 2.598, 20.64], [8.492, 4.668, 20.392], [1.755, 1.46, 22.785], [9.051, 9.268, 18.681], [8.753, 2.932, 24.182], [0.117, 9.634, 17.342], [3.602, 1.969, 15.397], [0.692, 7.766, 17.045], [5.095, 3.726, 20.546], [7.69, 4.161, 16.839], [1.753, 2.931, 24.178], [7.012, 9.479, 24.554], [4.716, 5.367, 13.846], [7.109, 3.037, 20.606], [3.508, 7.039, 24.601], [2.827, 5.524, 16.284], [10.476, 7.941, 20.842], [1.809, 1.2, 19.839], [9.14, 1.624, 20.233], [10.008, 2.892, 17.264], [0.005, 1.784, 24.602], [3.507, 5.596, 23.076], [8.758, 6.71, 22.79], [1.388, 5.936, 17.546], [1.734, 4.436, 20.393], [8.756, 1.462, 22.788], [7.476, 8.443, 17.617], [9.019, 3.304, 19.017], [3.511, 9.481, 24.552], [0.01, 7.037, 24.605], [6.29, 9.861, 17.032], [8.802, 8.91, 20.61], [5.264, 9.43, 22.596], [5.257, 1.458, 22.792], [1.898, 6.52, 19.422], [8.76, 8.183, 24.178], [7.006, 5.595, 23.079], [3.268, 2.832, 20.306], [5.235, 4.878, 18.962], [3.506, 0.346, 23.075], [6.996, 4.227, 24.555], [1.763, 9.43, 22.591], [10.388, 1.19, 18.467], [5.253, 2.933, 24.18], [5.506, 7.364, 17.862], [10.368, 0.162, 20.945], [5.377, 6.744, 19.82], [8.747, 4.182, 22.597], [7.01, 7.035, 24.606], [1.753, 4.18, 22.595], [1.881, 8.374, 20.478], [10.498, 4.227, 24.551], [3.502, 4.23, 24.552], [2.777, 1.458, 18.044], [10.385, 5.212, 20.974], [8.895, 9.337, 16.219], [2.326, 1.541, 16.381], [6.053, 7.535, 12.737], [7.757, 6.849, 16.288], [1.192, 4.123, 18.5], [10.11, 7.311, 14.187], [1.53, 9.637, 19.016], [5.216, 10.102, 20.072], [8.504, 5.538, 17.111], [7.618, 0.411, 15.219], [3.994, 8.1, 20.271], [2.77, 4.141, 14.315], [5.192, 5.453, 16.41], [10.147, 5.082, 16.641], [4.189, 8.944, 16.675], [1.484, 0.034, 16.092], [8.974, 1.785, 16.143], [1.196, 2.8, 16.088]]}, "structure_after_r2SCAN": {"cell_angstrom": [10.5, 10.5, 30.0], "elements": "O Si O O Si O O O Si O O O Si Si O O Si O O Si Si Si O O O O O O O Si Si O O Si O Si Si O Si O O O O O O O Si O O Si O Si O Si O Si O O O Si O O O Si O O Si Si O O O O O O Hf O O Hf O Hf O Hf O O Hf O O O O O O Hf O O Hf Hf O O Hf O Hf O O O O O O Hf Hf Hf O Hf O Hf Hf O Hf O O O O Hf O O O Hf Hf O O Hf O O O Hf O O Hf O O O Hf O O O O O V O O O Pb O Pb V Pb O Pb Pb O Pb O O O", "tags": "1110100111100111100000000110110111001101000010001111101001101001000010112221222212112121221121211111221121111122211211221122122112221211122212211111111111111111111", "positions_angstrom": [[0.433, 8.806, 12.699], [9.74, 9.668, 12.132], [5.985, 6.186, 9.27], [5.727, 4.44, 7.482], [3.034, 8.082, 11.233], [9.86, 3.636, 6.082], [4.069, 10.345, 7.82], [7.664, 7.82, 10.592], [0.63, 1.733, 12.009], [6.781, 3.8, 9.793], [3.382, 7.287, 12.61], [3.89, 1.062, 5.478], [5.192, 7.603, 6.266], [6.042, 0.961, 11.078], [0.795, 5.01, 10.275], [3.234, 5.712, 9.271], [1.657, 6.13, 9.464], [2.062, 2.992, 5.831], [9.553, 6.292, 6.24], [6.739, 4.906, 8.639], [4.602, 10.347, 6.275], [10.162, 10.208, 6.708], [0.714, 2.523, 8.018], [4.682, 3.587, 5.394], [3.867, 2.398, 7.736], [8.332, 9.054, 12.828], [2.142, 1.38, 12.474], [0.279, 1.008, 5.91], [8.875, 2.229, 9.311], [8.541, 8.682, 9.529], [3.622, 2.554, 6.117], [1.754, 7.485, 10.405], [4.715, 1.239, 11.99], [7.046, 8.552, 11.895], [6.201, 0.14, 6.443], [4.479, 6.776, 9.11], [4.752, 7.001, 13.484], [0.599, 1.495, 10.421], [4.22, 1.172, 8.762], [3.129, 1.156, 9.948], [7.399, 4.626, 5.506], [4.439, 8.884, 5.568], [8.222, 4.952, 7.953], [5.248, 6.187, 5.471], [5.66, 1.19, 9.508], [1.017, 6.368, 7.947], [5.783, 4.693, 5.889], [9.318, 7.638, 8.575], [10.414, 5.798, 12.678], [10.406, 4.638, 11.62], [2.998, 9.639, 11.592], [3.249, 0.714, 11.507], [9.962, 0.749, 12.591], [8.778, 4.847, 6.406], [6.374, 9.925, 11.395], [7.301, 9.563, 6.945], [8.658, 9.953, 6.167], [0.513, 3.294, 12.366], [4.791, 7.74, 14.925], [10.303, 7.266, 7.331], [7.303, 1.916, 11.436], [10.142, 0.188, 8.262], [4.367, 7.405, 7.636], [8.014, 3.009, 10.442], [7.586, 9.566, 8.548], [0.325, 8.695, 6.677], [10.347, 1.604, 9.029], [0.586, 2.57, 6.402], [8.931, 4.104, 11.177], [6.732, 8.081, 6.543], [9.457, 9.606, 10.523], [4.316, 7.91, 10.237], [8.862, 9.629, 22.416], [5.363, 6.906, 22.615], [1.864, 8.381, 24.001], [7.087, 8.361, 19.661], [3.605, 1.985, 24.425], [0.11, 0.544, 22.895], [5.356, 4.377, 22.418], [0.11, 5.793, 22.902], [6.91, 5.86, 20.811], [5.365, 8.38, 24.005], [3.833, 5.553, 20.806], [8.552, 6.226, 18.609], [7.111, 0.542, 22.902], [3.235, 0.333, 20.766], [7.109, 1.982, 24.43], [7.736, 0.459, 20.604], [0.113, 9.676, 24.368], [1.861, 6.906, 22.613], [0.622, 2.788, 20.48], [8.599, 4.87, 20.216], [1.86, 1.657, 22.609], [9.136, 9.517, 18.505], [8.857, 3.129, 24.006], [0.23, 9.832, 17.177], [3.72, 2.14, 15.219], [0.791, 7.959, 16.892], [5.197, 3.911, 20.376], [7.745, 4.34, 16.696], [1.857, 3.128, 24.002], [7.116, 9.676, 24.378], [4.789, 5.415, 13.77], [7.218, 3.249, 20.436], [3.612, 7.236, 24.425], [2.891, 5.681, 16.142], [10.576, 8.148, 20.66], [1.908, 1.41, 19.666], [9.231, 1.816, 20.059], [10.132, 3.074, 17.108], [0.109, 1.981, 24.426], [3.611, 5.793, 22.9], [8.862, 6.907, 22.614], [1.473, 6.125, 17.396], [1.836, 4.646, 20.223], [8.86, 1.659, 22.613], [7.586, 8.633, 17.435], [9.132, 3.503, 18.848], [3.615, 9.678, 24.376], [0.114, 7.234, 24.429], [6.406, 10.024, 16.796], [8.902, 9.111, 20.431], [5.368, 9.627, 22.42], [5.361, 1.655, 22.616], [2.002, 6.706, 19.262], [8.864, 8.38, 24.003], [7.11, 5.792, 22.903], [3.359, 3.04, 20.138], [5.352, 5.066, 18.798], [3.61, 0.543, 22.899], [7.1, 4.424, 24.379], [1.867, 9.628, 22.415], [10.529, 1.388, 18.306], [5.357, 3.13, 24.004], [5.623, 7.552, 17.706], [10.459, 0.36, 20.77], [5.478, 6.928, 19.658], [8.851, 4.379, 22.421], [7.114, 7.232, 24.43], [1.857, 4.377, 22.419], [1.983, 8.578, 20.318], [10.602, 4.424, 24.376], [3.606, 4.428, 24.376], [2.931, 1.638, 17.883], [10.492, 5.413, 20.8], [9.026, 9.489, 16.037], [2.465, 1.714, 16.224], [6.065, 7.572, 12.677], [7.855, 7.017, 16.118], [1.302, 4.306, 18.34], [10.178, 7.384, 14.177], [1.632, 9.829, 18.851], [5.305, 10.292, 19.879], [8.579, 5.704, 16.953], [7.765, 0.585, 15.015], [4.094, 8.306, 20.08], [2.811, 4.279, 14.173], [5.264, 5.577, 16.284], [10.23, 5.248, 16.494], [4.288, 9.11, 16.534], [1.615, 0.214, 15.934], [9.105, 1.942, 16.003], [1.325, 2.97, 15.942]]}, "run_times": ["melt and quench of 2 cells with the learned potential PET-MAD, 64 runs (163 atoms): 3,244 to 5,828 s each on 4 vCPUs (AMD EPYC, Intel Xeon).", "r²SCAN relaxation, 127 runs (163 atoms): 108 to 819 s each on 16 vCPUs (AMD EPYC, Intel Xeon).", "HSE06 single point, 4 runs (163 atoms): 756 to 891 s each on 16 vCPUs (AMD EPYC)."]}